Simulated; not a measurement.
{"formula": "C7H2AgI3O2", "space_group": "P2_1/c", "property": "refractive index and optical absorption", "method": {"name": "r²SCAN+rVV10 by independent particles, moved to HSE06's gap, without excitons, local fields, phonons or spin–orbit coupling", "program": "dft", "known_error": "In our tests on 54 crystals with direct gaps over 1.2 eV, it missed the refractive index measured below the gap by 3% on average, while Abbe numbers were about a quarter too high, and absorption near the edge was often only half the measured."}, "notes": ["Local fields would lower the index and the absorption most for light polarised perpendicular to its layers. In our tests on four layered semiconductors, that index less the one within the layers was 0.2 to 0.6 too high, so a large birefringence may be half the real one, and a small one many times too small or of the wrong sign. If p, d or f levels of I form a band edge, spin–orbit coupling mixes them, which can brighten a weak or forbidden transition, though not one that parity forbids.", "The onsets share the error of HSE06's gap. In our tests on 80 compounds of Cu or Ag, HSE06 missed the measured gap by 0.35 eV on average, and was usually too narrow.", "The remaining notes are on the crystal's structure and ground state.", "r²SCAN+rVV10 puts Cu's and Ag's filled d levels too high, so such a compound's gap is typically 1 to 2 eV too narrow, and can close."], "caution": "Some of these results are doubtful; see the notes after them.", "structure": {"cell": {"a": 12.939, "b": 5.714, "c": 16.325, "beta": 120.77}, "sites": [["Ag", "4e", 0.0194, 0.1984, 0.0559], ["H", "4e", 0.2816, 0.104, 0.6818], ["H", "4e", 0.411, 0.2076, 0.4736], ["C", "4e", 0.1385, 0.7409, 0.1646], ["C", "4e", 0.2131, 0.6345, 0.3386], ["C", "4e", 0.2132, 0.5985, 0.2537], ["C", "4e", 0.2823, 0.0124, 0.9162], ["C", "4e", 0.2847, 0.077, 0.7487], ["C", "4e", 0.3571, 0.1816, 0.9124], ["C", "4e", 0.358, 0.2113, 0.8285], ["O", "4e", 0.0752, 0.6261, 0.0887], ["O", "4e", 0.1463, 0.5408, 0.672], ["I", "4e", 0.1061, 0.6022, 0.8474], ["I", "4e", 0.2729, 0.0112, 0.0408], ["I", "4e", 0.464, 0.0189, 0.3227]], "relaxed_in": "r²SCAN+rVV10", "starting_structure": "a measured one from the Crystallography Open Database"}, "values": {"refractive_index_at_long_wavelengths": 2.02, "electronic_permittivity": 4.07, "refractive_index_at_589_nm": 2.09, "refractive_index_at_589_nm_by_polarisation": {"nearly perpendicular to the bc plane": 1.99, "along b": 2.08, "at 4° from c": 2.2}, "birefringence_at_long_wavelengths": 0.187, "birefringence_at_589_nm": 0.213, "abbe_number": 18, "onset_of_direct_absorption_at_1_per_μm_eV": 3.63, "onset_above_band_gap_eV": 0.22, "onset_of_direct_absorption_at_10_per_μm_eV": 3.92, "direct_absorption_at_589_nm_per_μm": 0, "efficiency_of_an_ideal_solar_cell_0.5_μm_thick_by_direct_absorption_percent": 0.7}, "ground_state": {"method": "r²SCAN+rVV10", "program": "dft", "energy_above_hull_meV_per_atom": 350, "magnetic_order": "none"}, "notes_on_the_results": {"notes": ["Every transition is moved up by 0.84 eV, which makes the least direct gap 3.40 eV, as in HSE06. That is also its band gap.", "The transition across r²SCAN+rVV10's least direct gap, at Γ, is forbidden or nearly so: its Kane energy 2|p|²/m is under 0.01 eV. The first transition at that point whose mean Kane energy is 1 eV or more lies 1.07 eV higher.", "The polarisations' onsets lie close together: their spread, from where one reaches 1 per μm to where all do, is 0.07 eV.", "Up to 10 eV, the mean ε₂, smoothed by 0.1 eV, has peaks of 4.3 at 5.0 eV and 5.1 at 8.6 eV.", "Spin–orbit coupling, which is left out, narrows the least direct gap by 0.07 eV, and may move the onsets by as much."]}, "run_times": {"this_property": ["HSE06 single point with band energies (60 atoms, 9 k-points, bands at 8 k-points): 95 s on 32 vCPUs (Intel Xeon).", "r²SCAN+rVV10 single point with independent-particle optics (60 atoms, 18 k-points, 430 bands, k·p interpolation between the k-points): 1.8 min on 16 vCPUs (Intel Xeon).", "r²SCAN+rVV10 single point with independent-particle optics (60 atoms, 18 k-points, 1 k-point for the optics, 101 empty bands): 1.7 min on 16 vCPUs (Intel Xeon).", "Together these used 1.8 vCPU-hours."]}}